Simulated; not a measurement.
{"formula": "MnInIBr4", "space_group": "C2/m", "property": "orbital make-up of the electronic states", "method": {"name": "r²SCAN+U+rVV10 (U = 1.7 eV on Mn), with Löwdin's projections of the states", "program": "our DFT code", "known_error": "In our tests on eleven compounds of Cr to Ni, VASP's U, which acts on other orbitals than our DFT code's, gave the d states 1 to 9 points more of the valence edge, in one made the lowest empty state another band's, and moved the d states' centre up by up to 0.4 eV and the anion's p down by up to 0.6 in the five where those were compared, while another choice of orbitals often changes a share by 10 to 60% of itself."}, "notes": ["Our DFT code projects the states on free atoms' orbitals, made orthogonal by Löwdin's method, and our own script averages over energy, so counts and shares are approximate.", "A shell's centre is the mean energy of the middle 80% of its filled states, over all its element's atoms, and its marks are the means around their 10% and 90% points. Its count includes its share of the bonds, so a formally empty shell has one too.", "The U lowers the filled states of the shell that it acts on and raises the empty ones, so these figures depend on its size.", "The shares of the highest filled and the lowest empty state are means over any states that are degenerate with them. Those within 0.3 eV can differ, since a flatter band nearby can outweigh that state.", "The rest of the states lies in shells that aren't named, such as most elements' outer s, or in no orbital, as between the atoms. Most metals' empty p shells aren't projected on, so their neighbours' counts and shares take in part of that weight.", "These states are calculated without spin–orbit coupling, which would split Br 4p, I 5p and In 5p.", "The remaining notes are on the crystal's structure and ground state.", "In our tests on five chlorides and bromides, the gap in r²SCAN with a U was up to 1.5 eV too narrow.", "r²SCAN+U+rVV10 can choose the wrong magnetic order, or give one to a crystal that really has none."], "caution": "The crystal's structure or ground state is in some doubt; see the notes after the results.", "values": {"filled_shells": {"Mn 3d": {"electrons_per_atom": 5.2, "centre_eV": -3.54, "lower_mark_eV": -4.1, "upper_mark_eV": -1.4}, "In 5s": {"electrons_per_atom": 0.9, "centre_eV": -6.33, "lower_mark_eV": -14.6, "upper_mark_eV": -4.3}, "In 5p": {"electrons_per_atom": 1.4, "centre_eV": null, "lower_mark_eV": null, "upper_mark_eV": -1.9}, "I 5p": {"electrons_per_atom": 5.5, "centre_eV": -1.26, "lower_mark_eV": -3.3, "upper_mark_eV": -0.2}, "Br 4p": {"electrons_per_atom": 5.4, "centre_eV": -1.93, "lower_mark_eV": -4.0, "upper_mark_eV": -0.9}}, "shares_within_0.3_eV_of_the_valence_band_top_percent": {"I 5p": 64, "Br 4p": 29, "Mn 3d": 5, "the rest": 1}, "shares_within_0.3_eV_of_the_conduction_band_bottom_percent": {"In 5s": 42, "Br 4p": 32, "Mn 3d": 6, "In 5p": 1, "I 5p": 1, "the rest": 17}, "shares_of_the_highest_filled_state_percent": {"I 5p": 57, "Br 4p": 40, "Mn 3d": 2, "In 5p": 1, "the rest": 1}, "shares_of_the_lowest_empty_state_percent": {"In 5s": 42, "Br 4p": 30, "Mn 3d": 4, "I 5p": 1, "In 5p": 1, "the rest": 23}}, "structure": {"cell": {"a": 12.89, "b": 7.711, "c": 11.076, "beta": 113.23}, "sites": [["Mn", "4i", 0.0089, 0, 0.1643], ["In", "4i", 0.3911, 0, 0.6674], ["I", "4i", 0.1735, 0, 0.071], ["Br", "4i", 0.2644, 0, 0.4303], ["Br", "4i", 0.3194, 0, 0.8428], ["Br", "8j", 0.0321, 0.246, 0.7034]], "relaxed_in": "r²SCAN+U+rVV10 (U = 1.7 eV on Mn)", "starting_structure": "a calculated one from the Alexandria database"}, "ground_state": {"method": "r²SCAN+U+rVV10", "program": "our DFT code", "energy_above_hull_meV_per_atom": 120, "magnetic_order": "antiferromagnetic"}, "notes_on_the_results": {"notes": ["Part of In 5p lies far down, among the s bands, which pull its lower mark down to −14.8 eV, and can pull its centre too, which comes out at −6.09 eV, so neither is given as a value.", "Energies are from the valence-band top, and states are counted down to −12 eV, or −17 for In 5s, In 5p, I 5p and Br 4p. A shell may have gaps between its marks, so its centre is a mean and needn't be a level. Weight in a distant band can pull a mark far out, and the centre too.", "The remaining notes are on the crystal's structure and ground state.", "The crystal's relaxation moved far from the starting structure."]}, "run_times": {"this_property": ["Our DFT code, r²SCAN+U+rVV10 single point with density of states (14 atoms, 48 k-points, 486-point k-mesh for the density of states, spin-polarised): 5.5 min on 16 vCPUs (Intel Xeon)."]}}